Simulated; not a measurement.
{"formula": "FeNiAl2", "space_group": "Fm-3m", "property": "Bader charges", "method": {"name": "r²SCAN, with Bader's analysis of the density", "program": "our DFT code", "known_error": "In our tests on over 100 crystals, our DFT code's and VASP's mean charges of an element differed by 0.01 e in the median, and by about 0.3 e at most, in perchlorates, where our DFT code's match a calculation with all the electrons."}, "notes": ["A Bader charge is not an oxidation state: in a salt it's usually smaller, and in an alloy it also counts how the atoms share the space.", "Our own script averages the atoms' charges, and gives any maximum of the density on a bond between two like atoms of a non-metal or metalloid to those atoms.", "Electrons between the atoms, as in an electride, count as an atom's unless the density has a maximum there.", "The remaining notes are on the crystal's structure and ground state.", "r²SCAN puts the magnetic metals Cr, Fe and Co too low in energy beside many of their compounds, so one that has been made can seem unstable, most of all where that element is among its competing phases.", "r²SCAN can give a metal moments that are too large, or that the real one lacks, and can choose the wrong order."], "caution": "The crystal's structure or ground state is in some doubt; see the notes after the results.", "structure": {"cell": {"a": 5.743}, "sites": [["Fe", "4a", 0, 0, 0], ["Ni", "4b", 0.5, 0.5, 0.5], ["Al", "8c", 0.25, 0.25, 0.25]], "relaxed_in": "r²SCAN", "starting_structure": "a calculated one from the Open Quantum Materials Database"}, "values": {"mean_charges_e": {"Fe": -1.75, "Ni": -1.88, "Al": 1.82}, "mean_basin_volumes_Å3": {"Fe": 17.9, "Ni": 17.6, "Al": 5.9}}, "ground_state": {"method": "r²SCAN", "program": "our DFT code", "energy_above_hull_meV_per_atom": 37, "magnetic_order": "antiferromagnetic"}, "notes_on_the_results": {"notes": ["The remaining notes are on the crystal's structure and ground state.", "Another structure of this formula, one from OQMD in space group P4/mmm, lies 23 meV per atom below the crystal.", "In its magnetic order, a distortion strains the crystal by up to 1.4%, which is averaged out in the structure that is given."]}, "run_times": {"this_property": ["Our DFT code, r²SCAN single point with Bader charges (16 atoms, 1,728 k-points, spin-polarised): 1.9 min on 16 vCPUs (AMD EPYC)."]}}